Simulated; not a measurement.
{"formula": "C5H4O3", "space_group": "P2_1/c", "property": "electric field gradients and quadrupole couplings", "method": {"name": "r²SCAN+rVV10", "program": "dft", "known_error": "In our tests on 74 crystals, 83 quadrupole couplings of various elements lay typically 10% from the measured ones, and within 25% four times in five, though small ones can be far off."}, "notes": ["The gradients are for atoms at rest. Vzz is the tensor's principal value of largest size. A coupling is the size of eQVzz/h, for the isotope's tabulated quadrupole moment Q (Stone, IAEA, INDC(NDS)-0833, 2021). A site's number counts its element's sites in the structure's order.", "Our tests had no ²H. Where water or a CH₃, NH₃ or NH₄ group turns, a measured coupling is an average, and can be far smaller.", "The remaining notes are on the crystal's structure and ground state.", "In a crystal of molecules, the gap in r²SCAN+rVV10 was typically 35 to 45% narrower than by G₀W₀ in our tests."], "caution": "Some of these results are doubtful; see the notes after them.", "structure": {"cell": {"a": 5.001, "b": 5.793, "c": 15.622, "beta": 87.68}, "sites": [["C", "4e", 0.0198, 0.2205, 0.3811], ["C", "4e", 0.0518, 0.5521, 0.622], ["C", "4e", 0.1512, 0.5997, 0.175], ["C", "4e", 0.2267, 0.1223, 0.4327], ["C", "4e", 0.3117, 0.7383, 0.7082], ["H", "4e", 0.0222, 0.6011, 0.4082], ["H", "4e", 0.1481, 0.0828, 0.6888], ["H", "4e", 0.4665, 0.7428, 0.7541], ["H", "4e", 0.4964, 0.697, 0.99], ["O", "4e", 0.2537, 0.5251, 0.6755], ["O", "4e", 0.2687, 0.5881, 0.9349], ["O", "4e", 0.3606, 0.2253, 0.9761]], "relaxed_in": "r²SCAN+rVV10", "starting_structure": "a measured one from the Crystallography Open Database"}, "values": {"sites": {"C1": {"Vzz_1e21_V_per_m2": 0.95, "asymmetry": 0.83}, "C2": {"Vzz_1e21_V_per_m2": -3.86, "asymmetry": 0.35}, "C3": {"Vzz_1e21_V_per_m2": 1.84, "asymmetry": 0.53}, "C4": {"Vzz_1e21_V_per_m2": 3.58, "asymmetry": 0.78}, "C5": {"Vzz_1e21_V_per_m2": 3.46, "asymmetry": 0.94}, "H1": {"Vzz_1e21_V_per_m2": 2.78, "asymmetry": 0.11, "isotope": "2H", "quadrupole_coupling_size_MHz": 0.192, "highest_NQR_line_MHz": 0.149}, "H2": {"Vzz_1e21_V_per_m2": 2.97, "asymmetry": 0.06, "isotope": "2H", "quadrupole_coupling_size_MHz": 0.205, "highest_NQR_line_MHz": 0.157}, "H3": {"Vzz_1e21_V_per_m2": 2.94, "asymmetry": 0.12, "isotope": "2H", "quadrupole_coupling_size_MHz": 0.203, "highest_NQR_line_MHz": 0.159}, "H4": {"Vzz_1e21_V_per_m2": 2.3, "asymmetry": 0.16, "isotope": "2H", "quadrupole_coupling_size_MHz": 0.159, "highest_NQR_line_MHz": 0.125}, "O1": {"Vzz_1e21_V_per_m2": 13.2, "asymmetry": 0.03, "Vzz_axis": "at 36° to its shortest bond (to C)", "isotope": "17O", "quadrupole_coupling_size_MHz": 8.18, "highest_NQR_line_MHz": 2.45}, "O2": {"Vzz_1e21_V_per_m2": -12.7, "asymmetry": 0.46, "Vzz_axis": "at 87° to its shortest bond (to C)", "isotope": "17O", "quadrupole_coupling_size_MHz": 7.86, "highest_NQR_line_MHz": 2.27}, "O3": {"Vzz_1e21_V_per_m2": 12.7, "asymmetry": 0.17, "Vzz_axis": "at 46° to the line to its nearest atom, an H", "isotope": "17O", "quadrupole_coupling_size_MHz": 7.84, "highest_NQR_line_MHz": 2.34}}}, "ground_state": {"method": "r²SCAN+rVV10", "program": "dft", "energy_above_hull_meV_per_atom": 250, "magnetic_order": "none"}, "notes_on_the_results": {"notes": ["By Löwdin's projections, O1's p orbital along the axis of Vzz holds 1.28 electrons, and the two across it 1.66 each on average; O2's p orbital along the axis of Vzz holds 1.80 electrons, and the two across it 1.50 each on average; O3's p orbital along the axis of Vzz holds 1.36 electrons, and the two across it 1.73 each on average. These counts move charge from anions to cations, so they compare only between sites with like neighbours, and to about 0.03 electron. In our tests such counts followed large changes of a gradient, but not always those of about 10%.", "Where the asymmetry is near 1, Vzz's sign and axis say little.", "The remaining notes are on the crystal's structure and ground state.", "Its volume ends 9% smaller than in the measured structure from which it began. The calculation leaves out thermal and zero-point expansion."]}, "run_times": {"this_property": ["r²SCAN+rVV10 single point with electric field gradients (48 atoms, 100 k-points): 17 s on 16 vCPUs (AMD EPYC).", "r²SCAN+rVV10 single point (48 atoms, 100 k-points): 23 s on 16 vCPUs (AMD EPYC).", "Together these used 11 vCPU-minutes."]}}